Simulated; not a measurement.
{"formula": "Cd(C2H6OS)2(SCN)2", "space_group": "P-1", "property": "Seebeck coefficient against doping and temperature", "of": {"carriers": "holes"}, "method": {"name": "Boltzmann equation at a constant relaxation time, on HSE06's bands with spin–orbit coupling, as our own script fitted them to its levels and r²SCAN's", "program": "The DFT code and BoltzTraP2 26.3.1", "known_error": "In our only tests with gaps over 1 eV in r²SCAN, on three oxides and TiCoSb, whose gaps reach 2.2 eV, it fell short of all 14 measured coefficients, typically by a third."}, "notes": ["BoltzTraP2 interpolated the bands from 339 k-points that symmetry leaves distinct, and misses further points near the edges by about 2 meV.", "Each mass is that of one parabolic band with as many holes and the same conductivity or Seebeck coefficient.", "The values without an axis are for grains of all orientations side by side. In so low a symmetry the axes are the conductivity's principal ones, which are found anew at each doping and temperature.", "While one sign of carrier conducts, the coefficient depends on how the relaxation time changes with energy, and not on its length. The second set of values has scattering in proportion to the density of states, which in doped crystals missed measurements by more, nearly always falling short, and sometimes had the wrong sign.", "Doping only moves the Fermi level in the static crystal's bands, which is crude at 10²¹ per cm³. Phonon drag and polarons are left out, and whether the crystal can be so doped or so heated isn't calculated.", "The remaining notes are on the crystal's structure and ground state.", "The gap in r²SCAN+rVV10 is typically 20 to 30% too narrow, by our tests."], "caution": "Some of these results are doubtful; see the notes after them.", "structure": {"cell": {"a": 5.837, "b": 7.786, "c": 8.081, "alpha": 112.37, "beta": 103.79, "gamma": 95.83}, "sites": [["N", "2i", 0.2532, 0.8104, 0.897], ["H", "2i", 0.0358, 0.7978, 0.5293], ["H", "2i", 0.1573, 0.435, 0.5891], ["H", "2i", 0.1198, 0.6043, 0.3608], ["H", "2i", 0.3203, 0.0752, 0.5406], ["H", "2i", 0.5257, 0.3003, 0.6869], ["H", "2i", 0.51, 0.1205, 0.772], ["Cd", "1a", 0, 0, 0], ["C", "2i", 0.0281, 0.332, 0.6006], ["C", "2i", 0.4078, 0.1806, 0.6843], ["C", "2i", 0.4116, 0.7742, 0.8327], ["O", "2i", -0.0069, 0.8984, 0.2345], ["S", "2i", 0.181, 0.2736, 0.7857], ["S", "2i", 0.3739, 0.284, 0.2615]], "relaxed_in": "r²SCAN+rVV10", "starting_structure": "a measured one from the Crystallography Open Database"}, "values": {"net_doping_per_cm3": [1e+18, 1e+19, 1e+20, 1e+21], "seebeck_coefficient_microvolt_per_K": {"300 K": [674, 476, 283, 109], "600 K": [751, 552, 355, 161], "900 K": [786, 588, 390, 192]}, "seebeck_coefficient_with_scattering_by_density_of_states_microvolt_per_K": {"300 K": [591, 394, 208, 59], "600 K": [694, 496, 299, 116], "900 K": [744, 546, 348, 156]}, "seebeck_coefficient_by_axis_microvolt_per_K": {"best conducting": {"300 K": [675, 477, 282, 101], "600 K": [742, 544, 346, 151], "900 K": [777, 578, 380, 182]}, "second": {"300 K": [674, 476, 284, 114], "600 K": [755, 556, 359, 167], "900 K": [792, 593, 395, 199]}, "third": {"300 K": [673, 477, 296, 184], "600 K": [807, 609, 412, 215], "900 K": [832, 634, 435, 233]}}, "conductivity_over_relaxation_time_1e18_per_ohm_m_s": {"300 K": [0.011, 0.11, 1.1, 9.6], "600 K": [0.0083, 0.083, 0.82, 7.3], "900 K": [0.0063, 0.063, 0.62, 5.6]}, "conductivity_over_relaxation_time_by_axis_1e18_per_ohm_m_s": {"best conducting": {"300 K": [0.024, 0.24, 2.4, 21], "600 K": [0.018, 0.18, 1.8, 15], "900 K": [0.013, 0.13, 1.3, 11]}, "second": {"300 K": [0.0063, 0.063, 0.62, 5.6], "600 K": [0.0049, 0.049, 0.48, 4.4], "900 K": [0.0038, 0.038, 0.37, 3.4]}, "third": {"300 K": [0.0022, 0.021, 0.2, 2.0], "600 K": [0.0023, 0.023, 0.23, 2.3], "900 K": [0.0022, 0.022, 0.22, 2.1]}}, "fermi_level_below_the_valence_band_top_eV": {"300 K": [-0.13, -0.07, -0.01, 0.08], "600 K": [-0.33, -0.21, -0.09, 0.04], "900 K": [-0.56, -0.38, -0.2, 0.0]}, "conductivity_mass_in_electron_masses": {"300 K": [2.6, 2.6, 2.6, 2.9], "600 K": [3.4, 3.4, 3.4, 3.9], "900 K": [4.5, 4.5, 4.5, 5.0]}, "seebeck_mass_in_electron_masses": {"300 K": [4.1, 4.1, 4.1, 4.0], "600 K": [3.7, 3.7, 3.6, 3.4], "900 K": [3.2, 3.2, 3.2, 3.0]}, "highest_power_factor_over_relaxation_time_1e10_W_per_m_K2_s": {"300 K": 13, "600 K": 19, "900 K": 21}, "doping_at_that_power_factor_per_cm3": {"300 K": 5e+20, "600 K": 8e+20, "900 K": 1e+21}, "seebeck_coefficient_at_that_power_factor_microvolt_per_K": {"300 K": 155, "600 K": 183, "900 K": 192}, "gap_of_these_bands_eV": 5.2}, "ground_state": {"method": "r²SCAN+rVV10", "program": "dft", "energy_above_hull_meV_per_atom": 238, "magnetic_order": "none"}, "notes_on_the_results": {"notes": ["The bands are r²SCAN's, corrected by a fit to HSE06's own levels at 59 k-points. Near the edges the fit misses a point that is left out of it by about 13 meV, on average.", "The bands have a gap of 5.20 eV, against a gap of 4.37 eV in r²SCAN with spin–orbit coupling.", "Within 0.3 eV of their top, the valence bands have maxima at the zone-boundary point k = (0, 0, 0.5) (one valley), at the zone-boundary point k = (0.5, 0, −0.5) (one valley, 0.10 eV lower) and at a point near k = (−0.28, 0.15, 0.43) (2 valleys, 0.14 eV lower). Here k is in the reciprocal axes of the conventional cell. Near the valence band's top the fit misses one of HSE06's own levels by 42 meV, so a valley there may be only the fit's, and the holes' masses and coefficients may be well off. Valleys with a barrier of under 15 meV between them count as one.", "The highest power factor is sought among the dopings of 10¹⁷ to 10²¹ per cm³ that give the coefficient the carriers' own sign, and leave the Fermi level within 0.5 eV of the gap. At 900 K it is still rising at one of those limits.", "The remaining notes are on the crystal's structure and ground state.", "Its volume ends 6% smaller than in the measured structure from which it began. The calculation leaves out thermal and zero-point expansion."]}, "run_times": {"this_property": ["r²SCAN single point, 2 runs (27 atoms): 5 s (36 k-points) and 13 s (140 k-points) on 16 vCPUs (AMD EPYC).", "r²SCAN single point with band energies, 3 runs (27 atoms, 36 k-points): from 7 s (bands at 24 k-points) to 13 s (bands at 144 k-points) on 16 vCPUs (AMD EPYC), summing to 27 s.", "r²SCAN+SOC single point with band energies, 6 runs (27 atoms, 36 k-points): from 16 s (bands at 7 k-points) to 47 s (bands at 99 k-points) on 16 vCPUs (AMD EPYC), summing to 3.5 min.", "Gaussian-process model of a hybrid's correction to the bands, 4 runs: 2 to 3 s each on 4 vCPUs (Intel Xeon), summing to 9 s.", "HSE06+SOC single point with band energies, 3 runs (27 atoms, 12 k-points, light settings): from 85 s (bands at 16 k-points) to 1.7 min (bands at 20 k-points) on 16 vCPUs (AMD EPYC), summing to 4.7 min.", "BoltzTraP2, band interpolation and Boltzmann transport (27 atoms, 11 bands, 339 irreducible k-points): 4 s on 4 vCPUs (Intel Xeon).", "BoltzTraP2, band interpolation and search for valleys (27 atoms, 11 bands, 339 irreducible k-points): 2 s on 4 vCPUs (Intel Xeon).", "Together these used 2.4 vCPU-hours."]}}